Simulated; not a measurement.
{"property": "adsorption energy", "adsorbate": "AlCl3", "adsorbate_name": "aluminium trichloride", "adsorbate_formula": "AlCl3", "surface": "bare monoclinic ZrO₂(001)", "series": ["Adsorption of AlCl3 on monoclinic ZrO₂(001), changing how the surface is ended"], "definition": "The energy of the slab with one adsorbate, less those of the relaxed clean slab and the free adsorbate, so that a negative one means binding. It has no zero-point, thermal or spin–orbit term.", "method": "Plane-wave PAW DFT, with a dipole correction and Gaussian smearing of 0.01 eV, extrapolated to none. r²SCAN+rVV10 relaxed the slabs at a cutoff of 570 eV with the Γ point. rev-vdW-DF2, RPBE-D3, HSE06-D3 and ωB97M-V are self-consistent single points on those structures, at 510 eV (570 for ωB97M-V). D3 is the dftd3 library's, with zero damping for RPBE and Becke–Johnson damping for HSE06. The free adsorbate is in a box, at Γ. The DFT code's cutoffs are the middle of a smooth edge, and its single points have its search for lower electronic states. The slab's runs have no spin, and that with the adsorbate was tested for a magnetic state.", "slab": "The slab was cut from the bulk crystal, with 4 trilayers, of which the lowest is held. Its back is bare and relaxed. Its cell has 64 O and 32 Zr, and one adsorbate on one side, which is 0.93 per nm².", "search": "The learned potential PET-MAD with D3 and another learned potential proposed poses from 208 starts and 48 further moves. DFT took a few steps in 13 trials, and went on to relax 3. The search was for the whole molecule, and didn't look for its reactions, whose products may lie much lower. Starts were put in contact, so a barrier may lie between the gas and a structure here.", "known_errors": "Against 25 measured energies of small molecules on bare MgO, TiO₂ and ZnO, r²SCAN+rVV10 passed our check. It missed them by 0.12 eV on average (20% of their mean), always binding too strongly, and changes between like cases by 0.08 eV (23%). The other methods' errors in the energies were 9% in rev-vdW-DF2, 17% in RPBE-D3, 24% in HSE06-D3 and 19% in ωB97M-V. None of those adsorbates had Al or Cl, so this case counts as unchecked. In 76 adsorptions of molecules on silicon and, less often, its oxide and nitride, mostly weak ones, the mean differences from our values corrected to CCSD(T) were 8% (0.05 eV) for r²SCAN+rVV10, 10% for rev-vdW-DF2, 12% for ωB97M-V, 15% for RPBE-D3 and 17% for HSE06-D3. In 70 random cases, two searches that were at least as thorough as this one differed by over 0.05 eV in five (by up to 1.2 eV, or about 50%), and in a sixth only one of them found a minimum with the molecule whole. So a lower structure is missed in a few per cent or more. In 25 cases, 1.3 to 2 times the area moved the energy by 0.02 eV on average (1%), and 0.19 at most. In 27 cases on nine crystalline faces, a slab half as thick again moved it by 0.01 eV on average (1%) and 0.08 at most, but on rutile TiO₂(110) the thickness moved it by up to 0.3 eV (12%).", "notes": ["The energies count from a single molecule, but its vapour can be largely dimers or larger clusters, from which it would bind less strongly.", "The energies here count from a higher, metastable form."], "adsorption_energy_eV": {"r²SCAN+rVV10": -3.66, "rev-vdW-DF2": -3.12, "RPBE-D3": -2.58, "HSE06-D3": -3.91, "ωB97M-V": -3.79}, "agreement": "The 5 functionals agree on the sign. They span 1.33 eV, or 36% of r²SCAN+rVV10's value.", "the_same_from_half_of_Al2Cl6_eV": {"r²SCAN+rVV10": -2.94, "rev-vdW-DF2": -2.49, "RPBE-D3": -2.01, "HSE06-D3": -3.19, "ωB97M-V": -3.1}, "lower_product_from_another_start": {"about": "So in r²SCAN+rVV10 the whole adsorbate is at best metastable. The barrier to this wasn't calculated and may be high, and other products may lie lower.", "binding": "It is split into AlCl2 (bonded to the surface's O and Zr) and Cl (bonded to the surface's Zr). Within the adsorbate 1 Al–Cl bond opened. Within the slab 2 Zr–O bonds opened and 2 Zr–O bonds formed.", "energy_from_the_same_zero_eV": {"r²SCAN+rVV10": -4.98, "rev-vdW-DF2": -4.37, "RPBE-D3": -3.91, "HSE06-D3": -5.35, "ωB97M-V": -5.17}}, "log10_of_the_desorption_rate_per_s": {"about": "Only an estimate, which takes the binding energy for the barrier. Its prefactor of 1e16 per second is assumed, and could be off by two or three powers of ten. Each 0.1 eV of error in the energy is about another, and r²SCAN+rVV10 mostly binds too strongly, so the true rate is probably higher, and may lie outside the range. A reaction may come first.", "150 °C": {"r²SCAN+rVV10": -28, "range_over_the_functionals": [-31, -15]}, "300 °C": {"r²SCAN+rVV10": -16, "range_over_the_functionals": [-18, -7]}}, "in_r²SCAN+rVV10": {"geometry": {"about": "A bond here is a distance within 0.4 Å of the sum of two covalent radii, or 0.3 Å with H.", "binding": "2 of its Cl are each bonded to 2 Zr of the surface; its Al is bonded to 2 O of the surface.", "bonds_to_the_surface": {"adsorbate Cl (which had bonds to 1 Al) to surface Zr (which had bonds to 5 O)": {"ang": [2.59, 2.7], "bond_index_ICOBI": [0.42, 0.34]}, "adsorbate Al (which had bonds to 3 Cl) to surface O (which had bonds to 2 Zr)": {"ang": [1.82, 1.83], "bond_index_ICOBI": [0.57, 0.54]}, "adsorbate Cl (which had bonds to 1 Al) to surface Zr (which had bonds to 6 O)": {"ang": [2.78, 2.9], "bond_index_ICOBI": [0.28, 0.22]}}, "height_of_its_lowest_Cl_over_the_outermost_O_ang": 1.16, "its_most_changed_bonds_free_and_adsorbed_ang": {"Al–Cl": [[2.066, 2.384], [2.066, 2.282], [2.066, 2.135]]}, "angles_free_and_adsorbed_deg": {"at its bonded Al": [[120.0, 120.0, 120.0], [87.9, 91.6, 175.6]]}, "largest_move_in_the_slab_but_for_H_ang": {"O": 0.36}, "shortest_distance_to_its_periodic_images_ang": 7.58}, "parts_of_the_energy_eV": {"straining_the_slab": 1.99, "straining_the_adsorbate": 2.5, "joining_the_two_in_those_shapes": -8.15}, "rVV10's_term_within_the_whole_eV": -0.48, "bader_charges_e": {"net_on_the_adsorbate's_atoms": 0.2, "at_its_closest_bonds_before_and_after": {"surface Zr (which had bonds to 5 O)": [2.61, 2.63], "adsorbate Al (which had bonds to 3 Cl)": [2.44, 2.53], "surface O (which had bonds to 2 Zr)": [-1.3, -1.5], "adsorbate Cl (which had bonds to 1 Al)": [-0.81, -0.74]}}, "dipole_of_the_free_adsorbate_debye": 0.0, "shift_of_the_vacuum_level_on_adsorption_eV": 0.93, "vibrations": {"about": "Harmonic and unscaled. The slab is fixed but for atoms bonded to the adsorbate (unless 6.5 or more times as heavy as their partner), so some modes are partly the slab's. The zero-point change is with all of it fixed. The adsorbed list has only modes with over 12% of their kinetic energy on the adsorbate, so it may lack the Al–O stretching against the surface, in which mostly the slab's lighter atom moves. Modes against the surface are rough, and those under 100 cm⁻¹ aren't listed.", "free_per_cm": [626, 624, 385, 200, 146, 145], "adsorbed_per_cm": [652, 605, 512, 476, 442, 385, 353, 317, 288, 277, 268, 252, 250, 244, 239, 229, 209, 204, 196, 191, 160, 152, 135, 126], "change_of_zero_point_energy_on_adsorption_eV": 0.06}, "structure": {"about": "In Å, from the slab's nearest atom, with z along the outward normal.", "cell_ang": [[10.255, 0.0, 0.0], [0.0, 10.464, 0.0], [0.0, 0.0, 31.0]], "adsorbate": ["Al 0.92 1.02 1.19", "Cl -0.67 2.65 1.29", "Cl 0.84 0.74 3.31", "Cl 2.71 -0.55 1.14"], "nearest_atoms_of_the_slab": ["O 0.00 0.00 0.00", "O 1.98 2.12 0.18", "Zr 3.52 0.99 -0.79", "Zr -1.85 1.30 -0.72", "Zr 1.14 -1.56 -0.93", "O -3.23 2.45 0.06", "O 2.04 -3.10 0.05", "Zr 0.85 3.71 -0.94", "O 5.21 -0.05 -0.30", "O -0.52 2.41 -1.66", "O -0.21 5.17 -0.20", "O 2.68 -0.47 -1.95"]}}, "orbital_levels_from_the_vacuum_eV": {"about": "A thin slab's edges differ from a thick crystal's, and may be those of either face. An empty level within 1.2 eV of the vacuum is left out.", "r²SCAN+rVV10": {"clean_slab_over_the_whole_zone": {"highest_filled": -7.34, "lowest_empty": -3.36}, "free_adsorbate": {"highest_filled": -8.32, "lowest_empty": -1.8}, "with_the_adsorbate_on_the_mesh": {"highest_filled": -7.57, "lowest_empty": -4.28, "shares_of_those_on_the_adsorbate": [0.92, 0.0]}}, "HSE06": {"clean_slab_over_the_whole_zone": {"highest_filled": -8.05, "lowest_empty": -2.99}, "free_adsorbate": {"highest_filled": -9.01, "lowest_empty": -1.85}, "with_the_adsorbate_on_the_mesh": {"highest_filled": -8.21, "lowest_empty": -3.92, "shares_of_those_on_the_adsorbate": [0.92, 0.0]}}}, "runs_below": "They are those on the slab with its adsorbate, and any that ran out of memory. The references' had like inputs, and are left out with their warnings. The first steps were stopped after six on purpose, which the DFT code can call a failure.", "run_times": ["relaxations with a learned potential, and not DFT (100 atoms): 23 s on one shared H100.", "search for poses with the learned potential PET-MAD-S 1.6.0 and D3 (100 atoms): 1,192 s on 16 vCPUs (AMD EPYC).", "r²SCAN+rVV10 first steps from several poses in the DFT code, 4 runs (100 atoms): 173 to 430 s each on 8 vCPUs (AMD EPYC).", "r²SCAN+rVV10 relaxation, 3 runs (100 atoms): 66 to 204 s each on 8 vCPUs (AMD EPYC).", "r²SCAN+rVV10 forces at displaced structures, for vibrations, in the DFT code (100 atoms): 2,696 s on 8 vCPUs (AMD EPYC).", "r²SCAN+rVV10 single point, 2 runs (100 atoms): 175 to 271 s each on 8 vCPUs (AMD EPYC).", "rev-vdW-DF2 and RPBE single points, 2 runs (100 atoms): 47 to 53 s each on 8 vCPUs (AMD EPYC).", "HSE06 single point (100 atoms): 12 s on one H200.", "ωB97M-V single point (100 atoms): 20 s on one H200.", "HSE06 single point (100 atoms): 16 s on one H100.", "ωB97M-V single point (100 atoms): 25 s on one H100."]}